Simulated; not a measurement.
{"formula": "Na2YbP2O7", "space_group": "P-1", "property": "orbital make-up of the electronic states", "method": {"name": "r²SCAN, with Löwdin's projections of the states", "program": "our DFT code", "known_error": "In our tests on 61 crystals, our DFT code and VASP agreed within 0.05 eV on a centre and 1 point on a share nine times in ten, but another choice of orbitals often changes a share by 10 to 60% of itself, and typically moves a centre by 0.1 eV, or by 0.3 for an early metal's d and 0.7 for a metal's p."}, "notes": ["Our DFT code projects the states on free atoms' orbitals, made orthogonal by Löwdin's method, and our own script averages over energy, so counts and shares are approximate.", "A shell's centre is the mean energy of the middle 80% of its filled states, over all its element's atoms, and its marks are the means around their 10% and 90% points. Its count includes its share of the bonds, so a formally empty shell has one too.", "Energies are from the valence-band top, and states are counted down to −12 eV. A shell may have gaps between its marks, so its centre is a mean and needn't be a level. Weight in a distant band can pull a mark far out, and the centre too.", "The shares of the highest filled and the lowest empty state are means over any states that are degenerate with them. Those within 0.3 eV can differ, since a flatter band nearby can outweigh that state.", "The d shell of Yb is wide enough to take in part of the neighbours' states, so its weight in the filled states can be too high.", "These states are calculated without spin–orbit coupling, which would split Yb 4f, and could mix or swap the make-up of the band edges.", "The remaining notes are on the crystal's structure and ground state.", "r²SCAN binds trivalent Yb too weakly, by about 0.6 eV for each Yb atom beyond its usual error, and divalent YbCl₂ by 0.4, in our tests against measurement.", "r²SCAN puts ytterbium's filled 4f states too high, so the real gap may be much wider than r²SCAN's."], "caution": "Some of these results are doubtful; see the notes after them.", "structure": {"cell": {"a": 5.414, "b": 7.139, "c": 8.858, "alpha": 68.79, "beta": 89.29, "gamma": 88.83}, "sites": [["Na", "2i", 0.2311, 0.202, 0.0193], ["Na", "2i", 0.2639, 0.126, 0.4475], ["Yb", "2i", 0.263, 0.7391, 0.2847], ["P", "2i", 0.2111, 0.576, 0.6917], ["P", "2i", 0.2524, 0.8871, 0.8262], ["O", "2i", 0.0423, 0.0007, 0.7156], ["O", "2i", 0.0637, 0.4374, 0.3362], ["O", "2i", 0.2192, 0.8755, 0], ["O", "2i", 0.2297, 0.6529, 0.8437], ["O", "2i", 0.3389, 0.7313, 0.5481], ["O", "2i", 0.3397, 0.3717, 0.7551], ["O", "2i", 0.4916, 0.0468, 0.2412]], "relaxed_in": "r²SCAN", "starting_structure": "a guess, made by putting other elements into another crystal's structure, and relaxing or resizing it with learned potentials"}, "values": {"filled_shells": {"Yb 5d": {"electrons_per_atom": 0.8, "centre_eV": -8.4, "lower_mark_eV": -10.7, "upper_mark_eV": -6.3}, "Yb 4f": {"electrons_per_atom": 13.9, "centre_eV": -0.06, "lower_mark_eV": -0.1, "upper_mark_eV": 0.0}, "P 3p": {"electrons_per_atom": 1.0, "centre_eV": -10.09, "lower_mark_eV": -11.1, "upper_mark_eV": -7.8}, "O 2p": {"electrons_per_atom": 4.7, "centre_eV": -7.81, "lower_mark_eV": -10.5, "upper_mark_eV": -6.0}}, "shares_within_0.3_eV_of_the_valence_band_top_percent": {"Yb 4f": 99, "the rest": 1}, "shares_within_0.3_eV_of_the_conduction_band_bottom_percent": {"Yb 4f": 28, "O 2p": 2, "Yb 5d": 1, "the rest": 69}, "shares_of_the_highest_filled_state_percent": {"Yb 4f": 99, "O 2p": 1}, "shares_of_the_lowest_empty_state_percent": {"Yb 4f": 67, "O 2p": 1, "the rest": 33}}, "ground_state": {"method": "r²SCAN", "program": "our DFT code", "energy_above_hull_meV_per_atom": 56, "magnetic_order": "none"}, "notes_on_the_results": {"notes": ["What a shell has below the lowest energy that is counted, as in the 2s bands of N, O and F, is left out, so its count can be short. That limit may run through a band here, so the marks and centres of P 3p and O 2p may depend on it.", "The rest of the states lies in shells that aren't named, such as most elements' outer s, or in no orbital, as between the atoms. At the conduction-band bottom it is so large that the named shells are a poor description. Most metals' empty p shells aren't projected on, so their neighbours' counts and shares take in part of that weight.", "The remaining notes are on the crystal's structure and ground state.", "Spin–orbit coupling takes the ground state's density of states at the Fermi level from 0.00 to 1.27 per eV per atom."]}, "run_times": {"this_property": ["Our DFT code, r²SCAN single point with density of states (24 atoms, 210 k-points, 630-point k-mesh for the density of states): 66 s on 16 vCPUs (AMD EPYC)."]}}